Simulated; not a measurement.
{"formula": "Ca6GaSb2", "space_group": "P-62m", "property": "electric field gradients and quadrupole couplings", "method": {"name": "r²SCAN+rVV10", "program": "dft", "known_error": "In our tests on 74 crystals, none a known magnet or with a U, 83 quadrupole couplings lay typically 10% from the measured ones, but small ones can be far off, and in four salts with nearly degenerate d orbitals Fe's Mössbauer splittings were mostly 1.6 to 3 times too large."}, "notes": ["The gradients are for atoms at rest. Vzz is the tensor's principal value of largest size. A coupling is the size of eQVzz/h, for the isotope's tabulated quadrupole moment Q (Stone, IAEA, INDC(NDS)-0833, 2021). A site's number counts its element's sites in the structure's order.", "Spin–orbit coupling is left out, which can move the gradients at and beside Sb. In our tests it moved some heavy elements' by next to nothing, and Bi's in Bi₂Se₃ by over half.", "The gradients are those of the magnetic state, whose order, uneven filling of the orbitals or slight distortion can give a site a gradient or an asymmetry that the structure's symmetry forbids. Where it makes a site's atoms differ, the largest is given. An NQR line leaves out the hyperfine field of that order, which would split it."], "caution": "Some of these results are doubtful; see the notes after them.", "structure": {"cell": {"a": 8.19, "c": 4.722}, "sites": [["Ca", "3f", 0.4077, 0, 0], ["Ca", "3g", 0.7527, 0, 0.5], ["Ga", "1a", 0, 0, 0], ["Sb", "2d", "1/3", "2/3", 0.5]], "relaxed_in": "r²SCAN+rVV10", "starting_structure": "a calculated one from the Alexandria database"}, "values": {"sites": {"Ca1": {"Vzz_1e21_V_per_m2": 0.56, "asymmetry": 0.75, "isotope": "43Ca", "quadrupole_coupling_size_MHz": 0.548, "highest_NQR_line_MHz": 0.11}, "Ca2": {"Vzz_1e21_V_per_m2": 2.32, "asymmetry": 0.15, "isotope": "43Ca", "quadrupole_coupling_size_MHz": 2.29, "highest_NQR_line_MHz": 0.49}, "Ga": {"Vzz_1e21_V_per_m2": -7.71, "asymmetry": 0.0, "isotope": "69Ga", "quadrupole_coupling_size_MHz": 31.9, "highest_NQR_line_MHz": 15.9}, "Sb": {"Vzz_1e21_V_per_m2": 3.46, "asymmetry": 0.0, "Vzz_axis": "along c", "isotope": "121Sb", "quadrupole_coupling_size_MHz": 45.4, "highest_NQR_line_MHz": 13.6}}}, "ground_state": {"method": "r²SCAN+rVV10", "program": "dft", "energy_above_hull_meV_per_atom": 22, "magnetic_order": "ferromagnetic", "kind_of_order_is_decided_in_this_method": false}, "notes_on_the_results": {"notes": ["By Löwdin's projections, Sb's p orbital along the axis of Vzz holds 1.42 electrons, and the two across it 1.42 each on average. These counts move charge from anions to cations, so they compare only between sites with like neighbours, and to about 0.03 electron. In our tests an imbalance of under 0.2 electron followed the gradient poorly.", "At Ca1, Ca2 and Ga, a coarser mesh of k-points may change the gradient by up to a quarter, or by 0.04 × 10²¹ V/m² where it is small.", "The remaining notes are on the crystal's structure and ground state.", "DFT often gives a metal weak moments that the real one lacks, so this one's may not be real."]}, "run_times": {"this_property": ["r²SCAN+rVV10 single point with electric field gradients, 2 runs (9 atoms, spin-polarised): 58 s (896 k-points) and 78 s (1,700 k-points) on 16 vCPUs (AMD EPYC).", "r²SCAN+rVV10 single point (9 atoms, 396 k-points, spin-polarised): 41 s on 16 vCPUs (AMD EPYC).", "Together these used 47 vCPU-minutes."]}}